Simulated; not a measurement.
{"formula": "LaPd5Sn", "space_group": "P4/mmm", "property": "Bader charges", "method": {"name": "r²SCAN, with Bader's analysis of the density", "program": "our DFT code", "known_error": "In our tests on over 100 crystals, our DFT code's and VASP's mean charges of an element differed by 0.01 e in the median, and by about 0.3 e at most, in perchlorates, where our DFT code's match a calculation with all the electrons."}, "notes": ["Sites are numbered by element in the order of the structure's list, and are given only where an element's atoms differ by 0.05 e or more.", "A Bader charge is not an oxidation state: in a salt it's usually smaller, and in an alloy it also counts how the atoms share the space.", "Our own script averages the atoms' charges, and gives any maximum of the density on a bond between two like atoms of a non-metal or metalloid to those atoms.", "Electrons between the atoms, as in an electride, count as an atom's unless the density has a maximum there.", "The values leave out spin–orbit coupling."], "caution": "The crystal's structure or ground state is in some doubt; see the notes after the results.", "structure": {"cell": {"a": 4.197, "c": 7.486}, "sites": [["La", "1a", 0, 0, 0], ["Pd", "1c", 0.5, 0.5, 0], ["Pd", "4i", 0, 0.5, 0.2823], ["Sn", "1d", 0.5, 0.5, 0.5]], "relaxed_in": "r²SCAN", "starting_structure": "a calculated one from the Alexandria database"}, "values": {"mean_charges_e": {"La": 1.48, "Pd": -0.45, "Sn": 0.75}, "charges_of_unlike_sites_e": {"Pd1": -0.5, "Pd2": -0.43}, "mean_basin_volumes_Å3": {"La": 18.1, "Pd": 19.4, "Sn": 17.0}}, "ground_state": {"method": "r²SCAN", "program": "our DFT code", "energy_above_hull_meV_per_atom": 64, "magnetic_order": "none"}, "notes_on_the_results": {"notes": ["The remaining notes are on the crystal's structure and ground state.", "Another structure of this formula, one built by analogy with a form of LaNi₅Sn, in space group P6_3/mmc, lies 11 meV per atom below the crystal."]}, "run_times": {"this_property": ["Our DFT code, r²SCAN single point with Bader charges (7 atoms, 648 k-points): 26 s on 4 vCPUs (Intel Xeon)."]}}